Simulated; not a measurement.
{"formula": "KCdB3O6", "space_group": "C2/c", "property": "orbital make-up of the electronic states", "method": {"name": "r²SCAN, with Löwdin's projections of the states", "program": "our DFT code", "known_error": "In our tests on 61 crystals, our DFT code and VASP agreed within 0.05 eV on a centre and 1 point on a share nine times in ten, but another choice of orbitals often changes a share by 10 to 60% of itself, and typically moves a centre by 0.1 eV, or by 0.3 for an early metal's d and 0.7 for a metal's p."}, "notes": ["Our DFT code projects the states on free atoms' orbitals, made orthogonal by Löwdin's method, and our own script averages over energy, so counts and shares are approximate.", "A shell's centre is the mean energy of the middle 80% of its filled states, over all its element's atoms, and its marks are the means around their 10% and 90% points. Its count includes its share of the bonds, so a formally empty shell has one too.", "What a shell has below the lowest energy that is counted, as in the 2s bands of N, O and F, is left out, so its count can be short.", "In our tests against measurement (in arXiv:1505.05245 and arXiv:2007.11150), r²SCAN put the d states of Zn and Cd 1.6 to 3.2 eV too high.", "Energies are from the valence-band top, and states are counted down to −12 eV, or −17 for K 3p and Cd 4d. A shell may have gaps between its marks, so its centre is a mean and needn't be a level. Weight in a distant band can pull a mark far out, and the centre too.", "The shares of the highest filled and the lowest empty state are means over any states that are degenerate with them. Those within 0.3 eV can differ, since a flatter band nearby can outweigh that state.", "The remaining notes are on the crystal's structure and ground state.", "The gap in r²SCAN is typically 20 to 30% too narrow, by our tests."], "caution": "Some of these results are doubtful; see the notes after them.", "structure": {"cell": {"a": 7.203, "b": 13.276, "c": 12.466, "beta": 106.78}, "sites": [["K", "8f", 0.0767, 0.2427, 0.1314], ["Cd", "8f", 0.0523, 0.426, 0.6226], ["B", "8f", 0.1233, 0.1928, 0.6262], ["B", "8f", 0.1562, 0.0789, 0.9118], ["B", "8f", 0.1717, 0.0113, 0.6561], ["O", "8f", 0.0294, 0.0018, 0.3799], ["O", "8f", 0.0774, 0.1752, 0.9119], ["O", "8f", 0.1521, 0.4333, 0.0615], ["O", "8f", 0.1999, 0.2833, 0.6277], ["O", "8f", 0.2105, 0.432, 0.8166], ["O", "8f", 0.2431, 0.1094, 0.6631]], "relaxed_in": "r²SCAN", "starting_structure": "a measured one from the Crystallography Open Database"}, "values": {"filled_shells": {"K 3p": {"electrons_per_atom": 6.0, "centre_eV": -11.15, "lower_mark_eV": -11.3, "upper_mark_eV": -11.1}, "Cd 4d": {"electrons_per_atom": 9.9, "centre_eV": -5.73, "lower_mark_eV": -6.2, "upper_mark_eV": -3.6}, "B 2p": {"electrons_per_atom": 1.1, "centre_eV": -4.8, "lower_mark_eV": -7.4, "upper_mark_eV": -2.0}, "O 2p": {"electrons_per_atom": 5.0, "centre_eV": -2.87, "lower_mark_eV": -7.1, "upper_mark_eV": -0.6}}, "shares_within_0.3_eV_of_the_valence_band_top_percent": {"O 2p": 91, "Cd 4d": 6, "B 2p": 1, "the rest": 3}, "shares_within_0.3_eV_of_the_conduction_band_bottom_percent": {"O 2p": 7, "B 2p": 1, "the rest": 92}, "shares_of_the_highest_filled_state_percent": {"O 2p": 90, "Cd 4d": 7, "B 2p": 1, "the rest": 2}, "shares_of_the_lowest_empty_state_percent": {"O 2p": 5, "the rest": 94}}, "ground_state": {"method": "r²SCAN", "program": "our DFT code", "energy_above_hull_meV_per_atom": 15, "magnetic_order": "none"}, "notes_on_the_results": {"notes": ["The highest energy at which K 3p holds most of the states is −11.03 eV, and the next band begins 3.05 eV above that.", "The rest of the states lies in shells that aren't named, such as most elements' outer s, or in no orbital, as between the atoms. At the conduction-band bottom it is so large that the named shells are a poor description. Most metals' empty p shells aren't projected on, so their neighbours' counts and shares take in part of that weight."]}, "run_times": {"this_property": ["Our DFT code, r²SCAN single point with density of states (44 atoms, 48 k-points, 405-point k-mesh for the density of states): 90 s on 16 vCPUs (AMD EPYC)."]}}